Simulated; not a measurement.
{"formula": "Na3La2PuTe6", "space_group": "C2/m", "property": "orbital make-up of the electronic states", "method": {"name": "r²SCAN+rVV10, with Löwdin's projections of the states", "program": "our DFT code", "known_error": "In our tests on 61 crystals, our DFT code and VASP agreed within 0.05 eV on a centre and 1 point on a share nine times in ten, but another choice of orbitals often changes a share by 10 to 60% of itself, and typically moves a centre by 0.1 eV, or by 0.3 for an early metal's d and 0.7 for a metal's p."}, "notes": ["Our DFT code projects the states on free atoms' orbitals, made orthogonal by Löwdin's method, and our own script averages over energy, so counts and shares are approximate.", "A shell's centre is the mean energy of the middle 80% of its filled states, over all its element's atoms, and its marks are the means around their 10% and 90% points. Its count includes its share of the bonds, so a formally empty shell has one too.", "Energies are from the valence-band top, and states are counted down to −12 eV, or −17 for La 5d, Pu 6d, Te 5s and Te 5p. A shell may have gaps between its marks, so its centre is a mean and needn't be a level. Weight in a distant band can pull a mark far out, and the centre too.", "In reality the 5f states of Pu are much changed by spin–orbit coupling and by correlation, which are left out, so their figures are only a rough guide.", "The shares of the highest filled and the lowest empty state are means over any states that are degenerate with them. Those within 0.3 eV can differ, since a flatter band nearby can outweigh that state.", "The rest of the states lies in shells that aren't named, such as most elements' outer s, or in no orbital, as between the atoms. Most metals' empty p shells aren't projected on, so their neighbours' counts and shares take in part of that weight.", "The d shells of La and Pu are wide enough to take in part of the neighbours' states, so their weight in the filled states can be too high.", "The f shell of La is empty in the free atom, so its count is mixed in from other states, and its weight in the filled states depends much on the projection.", "These states are calculated without spin–orbit coupling, which would split Te 5p.", "The remaining notes are on the crystal's structure and ground state.", "A partly filled 5f shell has several states in r²SCAN, and a calculation can end in one that is up to 0.1 eV per atom above the lowest, with another gap and another ranking of the magnetic orders.", "With moments on an open 5f shell, the gap in r²SCAN+rVV10 was typically one to two thirds of HSE06's in our tests, both without spin–orbit coupling, which may narrow them.", "With spin–orbit coupling a gap in r²SCAN+rVV10 is usually too narrow, so it needn't be nearer the real one than the gap without.", "r²SCAN+rVV10 can choose the wrong magnetic order, or give one to a crystal that really has none."], "caution": "The crystal's structure or ground state is in some doubt; see the notes after the results.", "values": {"filled_shells": {"La 5d": {"electrons_per_atom": 1.8, "centre_eV": null, "lower_mark_eV": null, "upper_mark_eV": -1.1}, "La 4f": {"electrons_per_atom": 0.2, "centre_eV": -1.08, "lower_mark_eV": -3.3, "upper_mark_eV": -0.4}, "Pu 6d": {"electrons_per_atom": 2.1, "centre_eV": null, "lower_mark_eV": null, "upper_mark_eV": -1.2}, "Pu 5f": {"electrons_per_atom": 5.3, "centre_eV": -0.57, "lower_mark_eV": -1.5, "upper_mark_eV": 0.0}, "Te 5s": {"electrons_per_atom": 1.7, "centre_eV": -10.07, "lower_mark_eV": -10.4, "upper_mark_eV": -9.6}, "Te 5p": {"electrons_per_atom": 4.7, "centre_eV": -1.67, "lower_mark_eV": -2.8, "upper_mark_eV": -0.7}}, "shares_within_0.3_eV_of_the_valence_band_top_percent": {"Pu 5f": 80, "Te 5p": 16, "La 5d": 2, "La 4f": 1, "the rest": 1}, "shares_within_0.3_eV_of_the_conduction_band_bottom_percent": {"Pu 5f": 86, "Te 5p": 8, "La 5d": 3, "La 4f": 1, "the rest": 1}, "shares_of_the_highest_filled_state_percent": {"Te 5p": 50, "Pu 5f": 44, "La 4f": 4, "La 5d": 1, "the rest": 1}, "shares_of_the_lowest_empty_state_percent": {"Pu 5f": 89, "Te 5p": 5, "La 5d": 4, "the rest": 1}}, "structure": {"cell": {"a": 7.954, "b": 13.732, "c": 7.835, "beta": 109.69}, "sites": [["Na", "2a", 0, 0, 0], ["Na", "4g", 0, 0.332, 0], ["La", "4h", 0, 0.1665, 0.5], ["Pu", "2d", 0, 0.5, 0.5], ["Te", "4i", 0.2535, 0, 0.7435], ["Te", "8j", 0.2448, 0.3364, 0.7439]], "relaxed_in": "r²SCAN+rVV10", "starting_structure": "a calculated one from the Alexandria database"}, "ground_state": {"method": "r²SCAN+rVV10", "program": "our DFT code", "energy_above_hull_meV_per_atom": 0, "magnetic_order": "antiferromagnetic", "kind_of_order_is_decided_in_this_method": false}, "notes_on_the_results": {"notes": ["Part of La 5d lies far down, among the s bands, which pull its lower mark down to −8.5 eV, and can pull its centre too, which comes out at −2.42 eV, so neither is given as a value.", "Part of Pu 6d lies far down, among the s bands, which pull its lower mark down to −10.1 eV, and can pull its centre too, which comes out at −3.25 eV, so neither is given as a value.", "The remaining notes are on the crystal's structure and ground state.", "The ground state's moments on plutonium are the spins alone, without the orbital moments that spin–orbit coupling brings. The real moments on plutonium, and their order, may be quite different, or they may vanish.", "The magnetic order is undecided, since the lowest states are too close to rank with confidence.", "The gap depends on the order: in r²SCAN+rVV10 and on the same k-points, another state, with a net moment of 5.0 μB per formula unit, has a gap that is 0.13 eV narrower.", "The ground state's band edges weren't searched for again with spin–orbit coupling, so its gap with that may be too wide."]}, "run_times": {"this_property": ["Our DFT code, r²SCAN+rVV10 single point with density of states (24 atoms, 36 k-points, 252-point k-mesh for the density of states, spin-polarised): 6.6 min on 16 vCPUs (Intel Xeon)."]}}